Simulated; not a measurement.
{"property": "capture of carriers at a defect's level", "host": "β-Si₃N₄", "formula": "Si3N4", "space_group": "P6_3/m", "defect": "Pt on a site of Si", "symbol": "Pt_Si", "level": "(-1/-2)", "series": ["Capture at the levels of Pt_Si in β-Si₃N₄", "Capture at the (-1/-2) level of Pt_Si in β-Si₃N₄, alone and with a neighbouring defect", "Capture at the (-1/-2) level of defects on a site of Si in β-Si₃N₄", "Capture at the (-1/-2) level of Pt on a cation's site, in several hosts"], "method": "Every value is calculated by DFT, and not measured, in our plane-wave PAW DFT code. Each is under its method's name: the screened hybrid HSE06; DD-r²SCAN, which is r²SCAN with a share of 1/ε∞ = 0.248 of unscreened exact exchange; the middle-range hybrid HISS; or plain r²SCAN, whose gap is too narrow. The cell has 168 sites, on r²SCAN's lattice, with one mean-value k-point and smooth cutoffs centred on 480 eV (HSE06 and HISS) and 570 eV (DD-r²SCAN and r²SCAN). Each charge's start came from a search of many sites, shapes and spins in r²SCAN and HSE06. HSE06 relaxed those starts. To find two states that a downhill path joins, one charge's structure is then given the other charge and relaxed. Each method relaxed both states at those spins, and followed each along the line through the minima, with closed shells kept unpolarised. Lower electronic states were searched for at both minima's structures, and not at the other points. The points take a looser SCF tolerance than the default, which moved a test's energy by under 0.2 meV. Where the carrier leaves its orbital on the defect, the difference of the two curves is extended as a straight line. Levels have Kumagai and Oba's correction (Phys. Rev. B 89, 195205), and count from that method's own band edges. The ions beyond the cell are added, as a second vibration that a point charge displaces, to the relaxation energies, Huang–Rhys factors, light, barriers and cross-sections. Cross-sections follow Alkauskas, Yan and Van de Walle (Phys. Rev. B 90, 075202), on each method's anharmonic curves. All take HSE06's electron–phonon coupling with the bands within 26 meV of the edge, uncorrected for the cell's charge, and a point charge's Sommerfeld factor at HSE06's harmonic mean mass. That analysis is by our own code. There is no spin–orbit coupling, dispersion term, vibrational entropy or narrowing of the gap by vibrations.", "lab_check": {"result": "This kind missed most of the marks that were set before it was compared with measurements. Only its levels passed. The figures are HSE06's, mostly for Si, Ge and GaN, and no gate oxide or silicon nitride was checked.", "levels": "Passed in HSE06 and DD-r²SCAN, and missed in the other two. 55 of 57 were found, and missed by 0.13 eV on average (10% of the gap), and by up to 0.67. DD-r²SCAN's missed by 0.13, HISS's by 0.18 and r²SCAN's by 0.28. Differences within a host missed by 0.14 eV, which is 90% of their mean size, though those over 0.2 eV had the right sign in 93% of pairs. The only three in oxides (Ga₂O₃ and ZnO) were all about 0.4 eV too shallow (34 to 71% of their depth). HSE06's gaps of GaN and AlN are 8% too narrow, and the other hybrids' 5 to 16% too wide. Oxides' gaps may be further off.", "relaxation_energies": "Missed. 20 were too large by 0.17 eV on average (53% of the measured mean), as an offset and not a factor, and the other hybrids' were larger still. In GaN about 0.07 eV of that comes from how the measured ones are defined. Changes within a host were good to 28%, and those over 0.1 eV had the right sign in 96% of pairs. Ten phonon energies were 37% too low, largely as they leave out the ions beyond the cell.", "light": "Missed. All 16 energies were too low, by 0.45 eV on average (17%; DD-r²SCAN's missed by 12% and HISS's by 11%) and by up to 1.3 in ZnO, though changes over 0.2 eV within a host all had the right sign. Ten widths in GaN were within 11% on average, but their order was unreliable.", "cross_sections": "Missed badly. 30 of 44 got a value. The 16 that release under three times their relaxation energy were off by a median factor of 10, and by up to 10⁵. The other 14 were off by a median factor of about 6,000, and by up to 10¹⁰ or more, nearly all too low, as were all 7 at attractive centres.", "barriers": "Missed. The cross-sections' own had a value for only 11, which missed by 0.02 eV on average, or as much as their size. Of the 16 classical barriers on the curves, 8 were under 0.1 eV, and the rest were 0.12 to 2.3 eV. So a high barrier or a small cross-section here doesn't show that the real capture is slow."}, "known_error": "A random sample, of 69 levels of 25 defects, was repeated in HSE06 in a cell about twice as large, at one k-point. In gaps over 2 eV the levels moved by 0.3% of the gap on average, the relaxation energies by 1.5% of their mean and the barriers by 5% of theirs. In narrower gaps those were 1.3%, 7% and 27%, the last mostly in a few cases. Cross-sections typically moved under twofold, but at worst by over 10⁵ (in Ge). By the later, fuller set of those repeats, about one in nine distances between the minima, and one in seven Huang–Rhys factors, moved by 10% or more. Searching 26 crossings in all coordinates changed their barriers by about 20% of their mean, and lowered 5 by over 0.1 eV. In a small cell, VASP's HSE06 repeated 172 sums of the two relaxation energies to 0.3% of their mean in the wider gaps, and to 0.5% in the narrower. In one more it ended in another electronic state, and was 55% higher. A barrier that rests on an extended curve is rough. Searching 47 defects again, with three times the random moves, found a state that was over 0.1 eV lower at 5 of their 154 stable charges (3%), all in oxides.", "definitions": "Q is the mass-weighted distance along the straight line from the higher charge's minimum (x = 0) to the lower's (x = 1). A charge's relaxation energy is its energy at the other's structure above its own minimum. Its phonon energy is from the cell's curvature along Q about that minimum, and its Huang–Rhys factor counts the phonons in its relaxation. A barrier on the curves is the least classical energy at which the two states meet, with the carrier at its band's edge. Tunnelling or a crossing off the line can make a real activation energy far lower, and a repulsive centre's field adds to it. Marcus's is (released − λ)²/4λ, for the mean relaxation energy λ, where the two are within twofold. A capture is inverted if it releases more than the final charge's relaxation energy. Light's energies are vertical ones, between the level and that band's edge. They're given where they lie in the gap and both charges keep the carrier on the defect, and don't show that it glows. A width is at half height, for a Gaussian. It takes one vibration along the line for all those in the cell, and so is narrower than they would give wherever soft and stiff ones both take part. A cross-section is for direct capture by many phonons alone, into one final structure, and is the coefficient over √(3kT/m), with the density-of-states mass. It leaves out capture through excited or hydrogen-like states, other vibrations, Auger capture and light, so a real one can be far larger. The carrier is taken to be in its band, though many oxides trap holes by themselves. A host's atom between the sites, with an empty site beside it, has sometimes just swung aside by about 1 Å, with its bonds whole. A small v is a vacancy.", "notes_with_values_in_HSE06_unless_they_name_another_method": ["Some of these results are doubtful; see the notes after them."], "band_gap_eV": {"HSE06": 5.77, "DD-r²SCAN": 6.95, "HISS": 6.62, "r²SCAN": 4.99}, "level_above_valence_band_eV": {"HSE06": 3.22, "DD-r²SCAN": 3.79, "HISS": 3.73, "r²SCAN": 2.68}, "distance_between_the_minima_u½Å": {"HSE06": 3.31, "DD-r²SCAN": 3.21, "HISS": 2.98, "r²SCAN": 3.6}, "longest_move_of_an_atom_Å": {"HSE06": 0.2, "DD-r²SCAN": 0.2, "HISS": 0.18, "r²SCAN": 0.22}, "part_of_each_relaxation_energy_from_ions_beyond_the_cell_eV": 0.21, "states": [{"charge": -1, "net_spin_μB": 1, "structure_in_HSE06": "One Pt lies 0.41 Å from a 4-fold site of Si, with 5 N at 1.97 to 2.52 Å.", "relaxation_energy_eV": {"HSE06": 0.92, "DD-r²SCAN": 0.97, "HISS": 0.93, "r²SCAN": 0.96}, "phonon_energy_meV": {"HSE06": 24, "DD-r²SCAN": 26, "HISS": 27, "r²SCAN": 23}, "Huang_Rhys_factor": {"HSE06": 31.0, "DD-r²SCAN": 31.0, "HISS": 28.0, "r²SCAN": 34.0}}, {"charge": -2, "net_spin_μB": 0, "structure_in_HSE06": "One Pt lies 0.40 Å from a 4-fold site of Si, with 4 N at 1.98 to 2.30 Å and 1 Si at 2.55 Å.", "relaxation_energy_eV": {"HSE06": 0.8, "DD-r²SCAN": 0.83, "HISS": 0.83, "r²SCAN": 0.81}, "phonon_energy_meV": {"HSE06": 22, "DD-r²SCAN": 23, "HISS": 24, "r²SCAN": 21}, "Huang_Rhys_factor": {"HSE06": 29.0, "DD-r²SCAN": 29.0, "HISS": 27.0, "r²SCAN": 30.0}}], "electron_capture": {"reaction": "Pt_Si(-1) + e⁻ → Pt_Si(-2)", "centre": "repulsive", "energy_released_eV": {"HSE06": 2.55, "DD-r²SCAN": 3.16, "HISS": 2.9, "r²SCAN": 2.31}, "barrier_rests_on_an_extended_curve_in": "HISS", "barrier_on_the_curves_eV": {"DD-r²SCAN": "not found, as too few points count"}, "Marcus's_barrier_eV": {"HSE06": 0.82, "DD-r²SCAN": 1.42, "HISS": 1.16, "r²SCAN": 0.57}, "emitted_light_eV": {"HSE06": 1.75, "DD-r²SCAN": 2.33, "HISS": 2.07, "r²SCAN": 1.5}, "its_width_at_0_K_eV": {"HSE06": 0.46, "DD-r²SCAN": 0.47, "HISS": 0.47, "r²SCAN": 0.45}, "absorbed_light_that_frees_the_carrier_eV": {"HSE06": 3.48, "DD-r²SCAN": 4.13, "HISS": 3.82, "r²SCAN": 3.27}, "doubts_on_the_cross_section": "In HSE06 the capture releases over three times its relaxation energy, where one vibration gives far too little, and other routes usually take over.", "direct_multiphonon_cross_section_at_300_K_cm²": {"HSE06": "under 1e-24", "HISS": "under 1e-24", "r²SCAN": 7.6e-24}, "in_HSE06": {"coupling_eV_per_u½Å": 0.013, "coupling_taken_at": "Pt_Si(-2)", "Sommerfeld_factor_at_300_K": 0.0019}}, "hole_capture": {"reaction": "Pt_Si(-2) + h⁺ → Pt_Si(-1)", "centre": "attractive", "energy_released_eV": {"HSE06": 3.22, "DD-r²SCAN": 3.79, "HISS": 3.73, "r²SCAN": 2.68}, "barrier_rests_on_an_extended_curve_in": "HSE06, DD-r²SCAN, HISS and r²SCAN", "Marcus's_barrier_eV": {"HSE06": 1.6, "DD-r²SCAN": 2.32, "HISS": 2.31, "r²SCAN": 0.91}, "emitted_light_eV": {"HSE06": 2.29, "DD-r²SCAN": 2.82, "HISS": 2.8, "r²SCAN": 1.71}, "its_width_at_0_K_eV": {"HSE06": 0.49, "DD-r²SCAN": 0.5, "HISS": 0.5, "r²SCAN": 0.49}, "absorbed_light_that_frees_the_carrier_eV": {"HSE06": 4.02, "DD-r²SCAN": 4.63, "HISS": 4.56, "r²SCAN": 3.49}, "doubts_on_the_cross_section": "In HSE06 the capture releases over three times its relaxation energy, where one vibration gives far too little, and other routes usually take over. An attractive centre often captures much faster through its hydrogen-like states.", "direct_multiphonon_cross_section_at_300_K_cm²": {"HSE06": 1.1e-22, "DD-r²SCAN": "under 1e-24", "HISS": "under 1e-24", "r²SCAN": 5.4e-19}, "in_HSE06": {"coupling_eV_per_u½Å": 0.033, "coupling_taken_at": "Pt_Si(-1)", "Sommerfeld_factor_at_300_K": 41.0, "coefficient_at_300_K_cm³_per_s": 1.3e-15, "cross_section_cm²": {"150 K": 1.3e-23, "450 K": 1.1e-21}, "its_activation_energy_near_300_K_eV": 0.12}}, "agreement_between_methods": {"the_level_lies": {"in the gap's upper half": "HSE06, DD-r²SCAN, HISS and r²SCAN"}, "the_lower_barrier_on_the_curves_is": {"the hole's": "HSE06, HISS and r²SCAN"}, "the_electron's_capture_is": {"inverted": "HSE06, DD-r²SCAN, HISS and r²SCAN"}, "the_hole's_capture_is": {"inverted": "HSE06, DD-r²SCAN, HISS and r²SCAN"}, "range_of_λ_among_the_hybrids_as_percent_of_its_mean": 4}, "atoms_in_HSE06": {"orbital_that_takes_the_carrier": "By Löwdin's projections at x = 0.5 and one k-point, which can make like atoms differ, it has 49% on Pt1 (mostly d), 22% on N4 (mostly p) and 5% on N3 (mostly p), and 1% on the half of the atoms that is furthest from the defect.", "bonds_and_near_distances_that_change_most_Å_from_-1_to_-2": ["N5–Pt1 2.523 → 2.813", "N4–Pt1 2.117 → 2.298", "Si1–N6 1.738 → 1.785", "Si3–N5 1.782 → 1.747", "Si4–N5 1.804 → 1.771", "Si2–N4 1.664 → 1.631"], "columns": "atom | place at x = 0, in Å from the defect's middle | move to x = 1, in Å | moments at x = 0 and 1, in μB | Bader charges likewise", "nearest_atoms": ["Pt1 | 0.00 0.00 0.00 | -0.10 0.10 -0.15 | 0.53 0.00 | 0.94 0.61", "N1 | -0.56 -1.83 0.45 | 0.02 0.07 -0.04 | 0.05 0.00 | -2.04 -2.10", "N2 | 0.57 1.17 -1.52 | -0.02 0.15 -0.04 | 0.01 0.00 | -2.09 -2.09", "N3 | -1.84 0.88 0.14 | -0.10 0.02 0.00 | 0.03 0.00 | -1.99 -2.04", "N4 | 0.67 0.86 1.82 | 0.12 -0.12 0.06 | 0.18 0.00 | -2.08 -2.25", "Si1 | -0.23 0.38 -2.77 | -0.03 -0.02 0.09 | 0.02 0.00 | 3.18 3.15", "Si2 | -0.21 0.28 3.10 | 0.03 -0.01 -0.01 | 0.02 0.00 | 3.19 3.19", "Si3 | 3.11 -0.91 -1.29 | 0.02 -0.03 0.02 | 0.00 0.00 | 3.18 3.18", "Si4 | 3.09 -0.90 1.64 | 0.01 -0.01 0.00 | 0.00 0.00 | 3.17 3.18", "N6 | 0.57 0.82 -4.25 | -0.01 -0.02 0.04 | 0.00 0.00 | -2.40 -2.39"]}, "curves_in_HSE06": {"columns": "x | Q in u½Å | the cell's energy in eV above its own minimum, of Pt_Si(-1) | of Pt_Si(-2). Brackets mark a point that the curve leaves out, as one charge's electrons are changing their state there or before it, and a dash one that wasn't obtained.", "points": ["-1.78 | -5.88 | 2.637 | (4.249)", "-1.33 | -4.41 | 1.419 | 2.969", "-0.88 | -2.91 | 0.605 | 1.979", "-0.43 | -1.43 | 0.144 | 1.193", "0.00 | 0.00 | 0.000 | 0.598", "0.25 | 0.83 | 0.047 | 0.340", "0.50 | 1.65 | 0.186 | 0.152", "0.75 | 2.48 | 0.411 | 0.038", "1.00 | 3.31 | 0.718 | 0.000", "1.48 | 4.89 | (1.358) | 0.144", "1.97 | 6.53 | – | 0.616", "2.44 | 8.08 | – | 1.430", "2.90 | 9.59 | – | 2.640"]}, "host_crystal": {"primitive_cell_Å": ["0.0000 0.0000 -2.9061", "3.8027 -6.5865 0.0000", "-7.6055 0.0000 0.0000"], "supercell_matrix": [[0, 2, 1], [0, 1, -1], [-4, -1, 0]], "nearest_image_Å": 13.2, "means_over_directions_in_r²SCAN": {"optical_permittivity": 4.02, "static_permittivity": 7.75, "mean_longitudinal_optical_phonon_meV": 130}, "masses_of_one_band_and_valley_in_HSE06": {"electron": {"density_of_states": 0.71, "harmonic_mean": 0.47}, "hole": {"density_of_states": 1.0, "harmonic_mean": 0.96}}}, "notes_on_the_results": {"notes_with_values_in_HSE06_unless_they_name_another_method": ["In the search for starts Pt_Si(-2) had another spin within 0.1 eV, so its spin is undecided.", "At the other charge's structure Pt_Si(-2) has a lower electronic state than the one whose values are given: by 0.05 eV in DD-r²SCAN (net spin 0 μB)."]}, "run_times": ["HSE06 relaxation and search for lower electronic states in our DFT code, 3 runs (168 atoms): 21 to 35 s each on one H200.", "HSE06 in our DFT code: both charges' relaxations, the points of both curves, and the searches for lower electronic states (168 atoms): 164 s on one H200.", "HSE06 relaxation of the perfect supercell, and band edges in the primitive cell, in our DFT code (168 atoms): 27 s on one H200.", "HSE06 electron–phonon couplings with the band edges in our DFT code (168 atoms): 86 s on one H200.", "DD-r²SCAN in our DFT code: both charges' relaxations, the points of both curves, and the searches for lower electronic states (168 atoms): 263 s on one H200.", "DD-r²SCAN relaxation of the perfect supercell, and band edges in the primitive cell, in our DFT code (168 atoms): 15 s on one H200.", "HISS in our DFT code: both charges' relaxations, the points of both curves, and the searches for lower electronic states (168 atoms): 284 s on one H200.", "HISS relaxation of the perfect supercell, and band edges in the primitive cell, in our DFT code (168 atoms): 37 s on one H200.", "r²SCAN in our DFT code: both charges' relaxations, the points of both curves, and the searches for lower electronic states (168 atoms): 576 s on 32 vCPUs (AMD EPYC).", "r²SCAN relaxation of the perfect supercell, and band edges in the primitive cell, in our DFT code (168 atoms): 10 s on 32 vCPUs (AMD EPYC)."]}